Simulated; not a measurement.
{"formula": "BaLaCuSi3", "space_group": "Fmmm", "property": "relaxed structure and formation energy", "method": {"name": "r²SCAN", "program": "dft", "known_error": "On alloys and other crystals with few anions or none in our tests, it missed measured formation enthalpies by 0.05 eV per atom and volumes by 1.5% on average. Its competing phases and elements may have used any of our builds. Put on one zero, their energies agreed within 0.13 meV per atom in nine of ten, but about one magnetic run in fifty ended in another state."}, "notes": ["A learned potential took the relaxation's first steps, and DFT finished it. No distortion of lower symmetry was looked for, except any that an order of spins or orbitals brings, so the crystal may be unstable against one.", "The hull is built from a list of measured and predicted phases of these elements, in the same method. Most of those were relaxed by a learned potential and then loosely by DFT, which in a few left the potential's cell as it was.", "In our tests the cohesive energies of 22 transition metals missed by 0.4 eV per atom on average, and a compound carries its elements' errors in proportion.", "The states at the Fermi level are averaged over about 0.1 eV.", "A label such as Si1 counts that element's sites, in the structure's order.", "Our list of phases has no other structure of this formula, so none was compared."], "structure": {"cell": {"a": 8.297, "b": 9.47, "c": 14.236}, "sites": [["Ba", "8h", 0, 0.2467, 0], ["La", "8f", 0.25, 0.25, 0.25], ["Cu", "8i", 0, 0, 0.3328], ["Si", "8i", 0, 0, 0.1721], ["Si", "16n", 0.2476, 0, 0.4124]], "relaxed_in": "r²SCAN", "before_relaxation": {"source": "a calculated one from the Open Quantum Materials Database", "space_group": "Fmmm", "cell": {"a": 8.321, "b": 9.385, "c": 14.286}, "sites": [["Ba", "8h", 0, 0.247, 0], ["La", "8f", 0.25, 0.25, 0.25], ["Cu", "8i", 0, 0, 0.3323], ["Si", "8i", 0, 0, 0.1712], ["Si", "16n", 0.2485, 0, 0.4126]]}}, "values": {"formation_energy_eV_per_atom": -0.601, "energy_above_hull_meV_per_atom": 54, "cohesive_energy_eV_per_atom": 4.58, "band_gap_eV": 0.0, "states_at_fermi_level_per_eV_per_atom": 0.43, "unenhanced_sommerfeld_coefficient_mJ_per_K2_per_mol_of_atoms": 1.02, "density_g_per_cm3": 5.04, "volume_Å3_per_atom": 23.3, "magnetic_order": "none", "dimensions_of_bonding": 3, "is_polar": false, "nearest_neighbours_Å": {"Cu–Si": 2.29, "La–Si": 3.31, "Ba–Si": 3.38}, "neighbours": {"Ba": "10 Si (4 at 3.38 and 6 at 3.39 Å), 2 Cu at 3.38 Å, 4 La at 4.12 Å and 2 Ba at 4.15 Å", "La": "8 Si (4 at 3.31 and 4 at 3.34 Å), 4 Cu at 3.36 Å and 4 Ba at 4.12 Å", "Cu": "3 Si (1 at 2.29 and 2 at 2.35 Å), 4 La at 3.36 Å and 2 Ba at 3.38 Å", "Si1": "1 Cu at 2.29 Å, 2 Si at 2.42 Å, 4 La at 3.34 Å and 2 Ba at 3.39 Å", "Si2": "1 Cu at 2.35 Å, 2 Si at 2.42 and 2.49 Å, 2 La at 3.31 Å and 4 Ba (2 at 3.38 and 2 at 3.39 Å)"}, "lowest_mixture_of_other_formulas": [{"formula": "Ba2CuSi3", "space_group": "Fddd", "share_of_atoms": 0.5, "formation_energy_eV_per_atom": -0.499, "structure_is_by_analogy": true}, {"formula": "La2CuSi3", "space_group": "Fmmm", "share_of_atoms": 0.5, "formation_energy_eV_per_atom": -0.811, "structure_is_from": "Alexandria"}], "energy_above_that_mixture_meV_per_atom": 54}, "notes_on_the_results": {"notes": ["The formation energy is relative to bcc Ba, double hcp La, fcc Cu and diamond Si.", "No lower state came from starting with parallel or opposed spins."]}, "run_times": {"relaxation_and_ground_state": ["The learned potential PET-MAD, first guess at the structure, which DFT may not use (12 atoms): 11 s on 4 vCPUs (AMD EPYC).", "r²SCAN single point, 6 runs (12 atoms): from 8 s (128 k-points, light settings) to 56 s (128 k-points, spin-polarised, light settings) on 4 vCPUs, summing to 2.3 min.", "r²SCAN single point, 5 runs: from 17 s (12 atoms, 360 k-points) to 28 s (24 atoms, 64 k-points, spin-polarised, light settings) on 16 vCPUs (Intel Xeon), summing to 2.0 min.", "r²SCAN relaxation (12 atoms, 144 k-points, 5 steps): 7 s on 16 vCPUs (AMD EPYC).", "r²SCAN single point with band energies (12 atoms, 189 k-points, bands at 136 k-points): 19 s on 16 vCPUs (Intel Xeon).", "Together these used 49 vCPU-minutes."]}}